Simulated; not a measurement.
{"formula": "LiPbNpO5", "space_group": "C2/c", "property": "refractive index and optical absorption", "method": {"name": "r²SCAN by independent particles, moved to HSE06's gap, without excitons, local fields, phonons or spin–orbit coupling", "program": "dft", "known_error": "In our tests on 54 crystals with direct gaps over 1.2 eV, it missed the refractive index measured below the gap by 3% on average, while Abbe numbers were about a quarter too high, and absorption near the edge was often only half the measured."}, "notes": ["The onsets share the error of HSE06's gap. In our three tests on gaps that end in an empty f level, HSE06 without spin–orbit coupling lay 0 to 1.1 eV above the measured optical gap.", "Coordinates of k are in the reciprocal axes of the conventional cell.", "The remaining notes are on the crystal's structure and ground state.", "Where empty 5f levels set the gap, that in r²SCAN can be far narrower than a hybrid functional's, and we haven't tested it against measurement.", "With spin–orbit coupling a gap in r²SCAN is usually too narrow, so it needn't be nearer the real one than the gap without."], "caution": "Some of these results are doubtful; see the notes after them.", "structure": {"cell": {"a": 7.083, "b": 9.531, "c": 8.07, "beta": 115.49}, "sites": [["Li", "4e", 0, 0.0561, 0.25], ["Pb", "4e", 0, 0.4322, 0.25], ["Np", "4c", 0.25, 0.25, 0], ["O", "4e", 0, 0.6747, 0.25], ["O", "8f", 0.0556, 0.1919, 0.0877], ["O", "8f", 0.2471, 0.4439, 0.0957]], "relaxed_in": "r²SCAN", "starting_structure": "a calculated one from the Alexandria database"}, "values": {"refractive_index_at_long_wavelengths": 2.14, "electronic_permittivity": 4.56, "refractive_index_at_589_nm": 2.22, "refractive_index_at_589_nm_by_polarisation": {"at 52° from a": 2.13, "along b": 2.25, "at 26° from c": 2.29}, "birefringence_at_long_wavelengths": 0.169, "birefringence_at_589_nm": 0.166, "abbe_number": 16, "onset_of_direct_absorption_at_1_per_μm_eV": 3.43, "onset_above_band_gap_eV": 0.53, "onset_of_direct_absorption_at_10_per_μm_eV": 3.81, "direct_absorption_at_589_nm_per_μm": 0, "efficiency_of_an_ideal_solar_cell_0.5_μm_thick_by_direct_absorption_percent": 2.8}, "ground_state": {"method": "r²SCAN", "program": "dft", "energy_above_hull_meV_per_atom": 77, "magnetic_order": "none"}, "notes_on_the_results": {"notes": ["Every transition is moved up by 1.59 eV, which makes the least direct gap 2.95 eV, as in HSE06. The band gap in HSE06 is 2.89 eV, and without phonons nothing is absorbed between the two.", "The transition across r²SCAN's least direct gap, at the zone-boundary point k = (0.5, 0.5, −0.5), is forbidden or nearly so: its Kane energy 2|p|²/m is under 0.01 eV. No transition at that point up to 3.0 eV higher has a mean Kane energy of 1 eV.", "Direct absorption that is under 1 per μm, but can still matter in a thick piece, begins at the least direct gap of 2.95 eV.", "Some polarisation reaches 1 per μm at 3.02 eV, and at 3.59 eV all of them do, a spread of 0.56 eV. The first polarisation lies perpendicular to the ab plane and the last at 21° from a, 68° apart. In between, the strongest absorption falls back to 0.92 per μm, at 3.23 eV.", "Up to 10 eV, the mean ε₂, smoothed by 0.1 eV, has peaks of 4.2 at 4.5 eV, 6.4 at 7.9 eV and 6.1 at 8.9 eV.", "Sunlight (AM1.5G) offers 2.5 mA/cm² above the band gap of 2.89 eV, of which a film 500 nm thick on a mirror, with no reflection at its front, absorbs 1.2 by direct transitions. With only the radiative loss of a perfect absorber with that gap, a film's efficiency would be 2.8%. That is as uncertain as the absorption near the edge.", "The shift exceeds the gap that it corrects, so the strength of the absorption near the edge is uncertain. With an empty 5f shell, the real absorption can begin far under HSE06's gap. UO₃'s begins about 1 eV under it (Wei et al., Chem. Sci. 16, 6744, 2025), and uranyl salts absorb from 2.5 eV (Skrodzki et al., Sci. Rep. 8, 11629, 2018), though our HSE06 gives UO₂F₂ a gap of 5.0 eV. If p, d or f levels of Pb and Np form a band edge, spin–orbit coupling mixes them, which can brighten a weak or forbidden transition, though not one that parity forbids, and can shrink the spread between polarisations. r²SCAN misplaces the f levels of Np, so the transitions from or to them are unreliable.", "Spin–orbit coupling, which is left out, narrows the least direct gap by 0.37 eV, and may move the onsets by as much. The Abbe number would be lower, with the edge so near to blue light. A solar cell's efficiency could be far from this one."]}, "run_times": {"this_property": ["HSE06 single point with band energies (16 atoms, 63 k-points, bands at 6 k-points): 4.4 min on 16 vCPUs (Intel Xeon).", "r²SCAN single point with independent-particle optics, 2 runs (16 atoms, 63 k-points): 60 s (1 k-point for the optics, 46 empty bands) and 10 min (76 empty bands, k·p interpolation between the k-points) on 4 vCPUs (Intel Xeon).", "Together these used 1.9 vCPU-hours."]}}